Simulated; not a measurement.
{"formula": "ScZrFe2", "space_group": "P4/mmm", "property": "electric field gradients and quadrupole couplings", "method": {"name": "r²SCAN", "program": "dft", "known_error": "In our tests on 74 crystals, none a known magnet or with a U, 83 quadrupole couplings lay typically 10% from the measured ones, but small ones can be far off, and in four salts with nearly degenerate d orbitals Fe's Mössbauer splittings were mostly 1.6 to 3 times too large."}, "notes": ["The gradients are for atoms at rest. Vzz is the tensor's principal value of largest size. A coupling is the size of eQVzz/h, for the isotope's tabulated quadrupole moment Q (Stone, IAEA, INDC(NDS)-0833, 2021).", "The gradients are those of the magnetic state, whose order, uneven filling of the orbitals or slight distortion can give a site a gradient or an asymmetry that the structure's symmetry forbids. Where it makes a site's atoms differ, the largest is given. An NQR line leaves out the hyperfine field of that order, which would split it.", "The remaining notes are on the crystal's structure and ground state.", "r²SCAN puts the magnetic metals Cr, Fe and Co too low in energy beside many of their compounds, so one that has been made can seem unstable, most of all where that element is among its competing phases.", "r²SCAN can give a metal moments that are too large, or that the real one lacks, and can choose the wrong order."], "caution": "Some of these results are doubtful; see the notes after them.", "values": {"sites": {"Sc": {"Vzz_1e21_V_per_m2": -0.11, "asymmetry": 0.0, "Vzz_axis": "along c (towards a neighbouring Zr)", "isotope": "45Sc", "quadrupole_coupling_size_MHz": 0.61, "highest_NQR_line_MHz": 0.131}, "Zr": {"Vzz_1e21_V_per_m2": 5.93, "asymmetry": 0.0, "isotope": "91Zr", "quadrupole_coupling_size_MHz": 25.2, "highest_NQR_line_MHz": 7.57}, "Fe": {"Vzz_1e21_V_per_m2": 2.83, "asymmetry": 0.0}}}, "structure": {"cell": {"a": 3.287, "c": 6.318}, "sites": [["Sc", "1a", 0, 0, 0], ["Zr", "1b", 0, 0, 0.5], ["Fe", "2h", 0.5, 0.5, 0.2678]], "relaxed_in": "r²SCAN", "starting_structure": "a calculated one from the Alexandria database"}, "ground_state": {"method": "r²SCAN", "program": "dft", "energy_above_hull_meV_per_atom": 203, "magnetic_order": "ferrimagnetic", "kind_of_order_is_decided_in_this_method": false}, "notes_on_the_results": {"notes": ["At Sc, a coarser mesh of k-points changes the gradient by 6%.", "At Zr and Fe, a coarser mesh of k-points may change the gradient by up to a quarter, or by 0.04 × 10²¹ V/m² where it is small.", "The remaining notes are on the crystal's structure and ground state.", "The magnetic order is undecided, since the lowest states are too close to rank with confidence."]}, "run_times": {"this_property": ["r²SCAN single point with electric field gradients, 2 runs (4 atoms, spin-polarised): 32 s (5,776 k-points) and 1.9 min (14,872 k-points) on 16 vCPUs (Intel Xeon)."]}}